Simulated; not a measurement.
{"subject": "A step of wet etching: the Si–N bond of Si(NH₂)₃–NH₂, attacked in water by HF₂⁻, with no further water molecules", "context": "The cluster is a free molecule that stands for one site of silicon nitride, with no lattice to hold it. The etchant is met in buffered and dilute HF. Clusters and etchants are crossed systematically, so this needn't be a workable etch, and one step's rate isn't a film's etch rate.", "cluster_smiles": "N[Si:1](N)(N)[NH2:2]", "etchant_smiles": "[F-:3].F", "numbered_atoms": "1 is the centre, 2 leaves it, and 3 or an atom like it attacks. Protons on N, O, S and halogens are free to move, so the names are of the starting forms.", "total_charge": -1, "method": {"search": "A learned potential (OrbMol-v2), with a correction for the solvent that we fitted to DFT, searched at random for the complexes, intermediates and saddles, with protons passing directly or by way of the other molecules. It kept only paths on which the named etchant breaks the named bond, though a water may bind the centre too, and which leave the cluster's other bonds whole. So an attack by another of the molecules, on another bond or on a capping group may be faster. Most of that search ran on a quicker network that we taught to copy the potential, which then refined the lowest. All structures are closed shells, so no path by way of radicals, or of the solid's own electrons and holes, was searched.", "structures_and_vibrations": "B3LYP-D4 in PySCF, in a C-PCM continuum of water with SMD's radii (but at least 2 Å for metals), then converged the lowest candidates, followed each saddle downhill to both its ends by relaxations in short steps, and gave the vibrations, by differences of its forces. Its basis is def2-SVP on H to F, and def2-TZVP on heavier atoms without the main groups' f functions, with diffuse functions on N, chalcogens and halogens. Every structure, vibration and energy here is from DFT or beyond. ", "energies": "Final energies are single points by PySCF, in the def2-TZVPD basis with density fitting, in SMD's continuum of water at 25 °C, with SMD18's radii for Br and I and at least 2 Å for each metal. Elements past Kr have def2's scalar-relativistic core potentials, and there is no other relativity, no spin–orbit coupling and no counterpoise correction. The second continuum is C-PCM, with 1.2 times the van der Waals radii (1.32 Å for H, and at least 2.4 Å for metals) and no surface tensions. The values in a vacuum are on the same structures. There most ions with two or more negative charges don't bind their last electrons, which only the basis holds in. CCSD(T) is a composite estimate of its basis limit in a vacuum, with ωB97M-V's solvation energy added: Hartree–Fock in quadruple zeta, MP2's correlation extrapolated from triple and quadruple zeta (both by PySCF), and Psi4's DLPNO-CCSD(T) less its local MP2 in triple zeta, with its normal cut-offs, but for a tight one on pairs and looser ones on triples. The bases are jun-cc-pV(n+d)Z for H, B to F and Al to Cl, cc-pwCVnZ for the d block, and aug-cc-pwCVnZ less its highest diffuse shell for the heavier p block, with core potentials from Cu on. The d block's outer cores and the heavier p block's d shells are correlated, and other cores are frozen. On 14 small reactions of ours, the local approximation was 0.014 eV (0.6% of their mean size) from canonical CCSD(T) on average, and at most 0.04 eV (3%), and bound every complex a little too weakly.", "charges_and_bond_orders": "Charges, Wiberg's bond orders (both in intrinsic atomic orbitals) and frontier levels are ωB97M-V's in SMD. Atoms are numbered by their lines in that point's own structure, and angles are in degrees.", "free_energies": "A free energy adds to each method's energy the zero-point and thermal terms of a rigid rotor and harmonic oscillator, with Grimme's free-rotor entropy for soft modes, at 1 mol/L. Each state is the lowest arrangement that was found for it, with no symmetry number or entropy of conformers, so values are for one bond. Changes of conformer and of hydrogen bonds, the moves of protons away from an intermediate's centre or within the reactants' and products' complexes, and a metal's uptake of water are all taken to be fast.", "barriers_and_rates": "The barrier is the largest rise in free energy along the path, from the separate reactants, their complex, or any intermediate that is reached before that rise's top. B3LYP-D4, with estimated thermal terms, judges which minima off the path are so reached. But where such a minimum seemed deep enough to raise the barrier, and its way in lay within about 30 kJ/mol of that top, ωB97M-V at 25 °C settles it for all methods. Every method's barrier is along the path that is lowest by ωB97M-V, which needn't be its own lowest. Rates are Eyring's, with no tunnelling or recrossing. The continuum is that of pure water at 25 °C at every temperature, which is a rough stand-in for a hot or concentrated bath, and its own entropy is counted in the energy. Bringing molecules together costs a gas's entropy here, so a barrier from the separate reactants probably grows too fast with temperature, by roughly 15 kJ/mol in 100 K, and these rates give no reliable activation energy."}, "known_errors": "These calculations missed their check against measurements, in every method. On 31 measured rates of molecules in water, ωB97M-V's barriers are 13 kJ/mol (17%) off on average, which is over a hundredfold in rate. It orders 49 of 53 clearly different pairs of molecules' rates rightly, but its differences are about as far off as the measured ones are large. Against 19 etch rates of Si, Ge and their compounds, each taken as one site's barrier, it's 27 kJ/mol (30%) off, and orders only 16 of 21 clear pairs rightly, so it doesn't predict selectivities. Its 22 activation energies are 30 kJ/mol (51%) too low on average. No molecule tested an oxidation, fluoride's attack on Si, or any bond of Si or Ge but Si–O, and nothing tested HfO₂, ZrO₂, a low-k film or any III–V compound but AlN. For Si–N bonds, ωB97M-V's barriers are 38 kJ/mol (40%) too low on average against six etch rates of silicon nitride, and they wrongly make it faster than silica in dilute HF. The continuum alone hydrates a small ion too weakly, so with few waters the separate reactants lie too high, by tens of kJ/mol where there are none, and the levels above them are too low. The barrier can still be much higher, with so little water to carry a proton or hydrate the group that leaves. In our own tests, three new searches in place of the one, with an earlier and less thorough way of following them up, moved 102 barriers by 4 kJ/mol (6%) on average, 13 of them by over 10, and by at most 26. Converging and vibrating the structures again in a triple-zeta basis on every atom moved 21 smaller cases' barriers by 1.2 kJ/mol (1.4%) on average, and by at most 4. The forces leave out the grid's response. Adding it, on a finer grid, moved 34 structures' free energies by 0.3 kJ/mol on average (0.4% of a typical barrier), and by at most 3.", "separate_reactants": {"about": "The zero of every level is the cluster alone at 1 mol/L, and the etchant together with its waters at 1 mol/L, each in the continuum.", "cluster": {"centre": "Si2", "centre's_charge": 1.73, "centre's_neighbours": [{"atoms": "Si2–N5", "group": "NH₂, which leaves", "length_ang": 1.724, "bond_order": 0.8, "charge": -1.06, "hydrogen_bonds_accepted": 0}, {"atoms": "Si2–N1", "group": "NH₂", "length_ang": 1.724, "bond_order": 0.8, "charge": -1.06, "hydrogen_bonds_accepted": 0, "angle_from_the_leaving_atom": 103}, {"atoms": "Si2–N3", "group": "NH₂", "length_ang": 1.724, "bond_order": 0.8, "charge": -1.06, "hydrogen_bonds_accepted": 0, "angle_from_the_leaving_atom": 103}, {"atoms": "Si2–N4", "group": "NH₂", "length_ang": 1.724, "bond_order": 0.8, "charge": -1.06, "hydrogen_bonds_accepted": 0, "angle_from_the_leaving_atom": 123}], "highest_filled_eV": -9.204, "lowest_empty_eV": 0.841}, "etchant_with_its_waters": {"molecules": "HF₂⁻", "highest_filled_eV": -11.583}}, "mechanism": "associative: the centre takes a new group, and the bond breaks afterwards", "lowest_path_found": [{"point": "the reactants' complex", "molecules": "SiH₈N₄ + HF₂⁻", "free_energy_at_25_C_kJ_per_mol": {"ωB97M-V": 19.9, "PBE0-D3(BJ)": 20.9, "r²SCAN-D4": 17.1, "LC-ωPBE-D3(BJ)": 24.7, "CCSD(T)": 19.6, "ωB97M-V in C-PCM": 21.9}, "energy_without_thermal_terms_by_ωB97M-V_kJ_per_mol": -15.0, "centre": "Si2", "centre's_charge": 1.73, "centre's_neighbours": [{"atoms": "Si2–N5", "group": "NH₂, which leaves", "length_ang": 1.718, "bond_order": 0.81, "charge": -1.07, "hydrogen_bonds_accepted": 0}, {"atoms": "Si2–N1", "group": "NH₂", "length_ang": 1.717, "bond_order": 0.81, "charge": -1.07, "hydrogen_bonds_accepted": 0, "angle_from_the_leaving_atom": 103}, {"atoms": "Si2–N3", "group": "NH₂", "length_ang": 1.728, "bond_order": 0.79, "charge": -1.06, "hydrogen_bonds_accepted": 0, "angle_from_the_leaving_atom": 123}, {"atoms": "Si2–N4", "group": "NH₂", "length_ang": 1.728, "bond_order": 0.79, "charge": -1.06, "hydrogen_bonds_accepted": 0, "angle_from_the_leaving_atom": 104}]}, {"point": "saddle 1", "what": "Between the two ends of its descents, Si2–F7 forms.", "unstable_mode_per_cm": "176i", "that_mode_mostly_changes": ["Si2–F7"], "free_energy_at_25_C_kJ_per_mol": {"ωB97M-V": 67.2, "PBE0-D3(BJ)": 72.7, "r²SCAN-D4": 66.6, "LC-ωPBE-D3(BJ)": 70.3, "CCSD(T)": 72.9, "ωB97M-V in C-PCM": 72.8}, "energy_without_thermal_terms_by_ωB97M-V_kJ_per_mol": 20.5, "centre": "Si2", "centre's_charge": 1.76, "centre's_neighbours": [{"atoms": "Si2–N5", "group": "NH₂, which leaves", "length_ang": 1.736, "bond_order": 0.78, "charge": -1.07, "hydrogen_bonds_accepted": 0}, {"atoms": "Si2–N1", "group": "NH₃", "length_ang": 1.835, "bond_order": 0.54, "charge": -0.84, "hydrogen_bonds_accepted": 0, "angle_from_the_leaving_atom": 105}, {"atoms": "Si2–N3", "group": "NH₂", "length_ang": 1.712, "bond_order": 0.83, "charge": -1.05, "hydrogen_bonds_accepted": 0, "angle_from_the_leaving_atom": 102}, {"atoms": "Si2–N4", "group": "NH₂", "length_ang": 1.703, "bond_order": 0.84, "charge": -1.05, "hydrogen_bonds_accepted": 0, "angle_from_the_leaving_atom": 102}, {"atoms": "Si2–F7", "group": "F", "length_ang": 2.419, "bond_order": 0.15, "charge": -0.85, "hydrogen_bonds_accepted": 0, "angle_from_the_leaving_atom": 178}], "other_imaginary_modes_counted_as_real_per_cm": ["83i"]}, {"point": "intermediate 1", "what": "an adduct", "molecules": "SiH₉N₄F + F⁻", "free_energy_at_25_C_kJ_per_mol": {"ωB97M-V": 2.0, "PBE0-D3(BJ)": 9.5, "r²SCAN-D4": 0.9, "LC-ωPBE-D3(BJ)": 7.8, "CCSD(T)": 0.3, "ωB97M-V in C-PCM": 7.4}, "energy_without_thermal_terms_by_ωB97M-V_kJ_per_mol": -54.9, "note": "It's the same molecule as intermediate 2, but for its conformer and any protons away from the centre, with a like group named as the one that leaves. So no saddle need be crossed between them.", "centre": "Si2", "centre's_charge": 1.76, "centre's_neighbours": [{"atoms": "Si2–N5", "group": "NH₂, which leaves", "length_ang": 1.747, "bond_order": 0.76, "charge": -1.06, "hydrogen_bonds_accepted": 0}, {"atoms": "Si2–N1", "group": "NH₃", "length_ang": 1.987, "bond_order": 0.42, "charge": -0.8, "hydrogen_bonds_accepted": 0, "angle_from_the_leaving_atom": 89}, {"atoms": "Si2–N3", "group": "NH₂", "length_ang": 1.748, "bond_order": 0.75, "charge": -1.06, "hydrogen_bonds_accepted": 0, "angle_from_the_leaving_atom": 118}, {"atoms": "Si2–N4", "group": "NH₂", "length_ang": 1.749, "bond_order": 0.75, "charge": -1.06, "hydrogen_bonds_accepted": 0, "angle_from_the_leaving_atom": 120}, {"atoms": "Si2–F6", "group": "F", "length_ang": 1.739, "bond_order": 0.46, "charge": -0.68, "hydrogen_bonds_accepted": 0, "angle_from_the_leaving_atom": 91}]}, {"point": "intermediate 2", "what": "an adduct", "molecules": "SiH₉N₄F + F⁻", "free_energy_at_25_C_kJ_per_mol": {"ωB97M-V": 2.6, "PBE0-D3(BJ)": 10.1, "r²SCAN-D4": 1.6, "LC-ωPBE-D3(BJ)": 8.3, "CCSD(T)": 0.6, "ωB97M-V in C-PCM": 7.6}, "energy_without_thermal_terms_by_ωB97M-V_kJ_per_mol": -53.8, "note": "It's the same molecule as intermediate 1, but for its conformer and any protons away from the centre, with a like group named as the one that leaves. So no saddle need be crossed between them.", "centre": "Si2", "centre's_charge": 1.76, "centre's_neighbours": [{"atoms": "Si2–N5", "group": "NH₃, which leaves", "length_ang": 1.987, "bond_order": 0.42, "charge": -0.8, "hydrogen_bonds_accepted": 0}, {"atoms": "Si2–N1", "group": "NH₂", "length_ang": 1.746, "bond_order": 0.76, "charge": -1.06, "hydrogen_bonds_accepted": 0, "angle_from_the_leaving_atom": 89}, {"atoms": "Si2–N3", "group": "NH₂", "length_ang": 1.749, "bond_order": 0.75, "charge": -1.06, "hydrogen_bonds_accepted": 0, "angle_from_the_leaving_atom": 89}, {"atoms": "Si2–N4", "group": "NH₂", "length_ang": 1.749, "bond_order": 0.75, "charge": -1.06, "hydrogen_bonds_accepted": 0, "angle_from_the_leaving_atom": 89}, {"atoms": "Si2–F6", "group": "F", "length_ang": 1.739, "bond_order": 0.46, "charge": -0.68, "hydrogen_bonds_accepted": 0, "angle_from_the_leaving_atom": 180}]}, {"point": "saddle 2", "what": "Between the two ends of its descents, Si2–N5 breaks.", "unstable_mode_per_cm": "121i", "that_mode_mostly_changes": ["Si2–N5"], "free_energy_at_25_C_kJ_per_mol": {"ωB97M-V": 24.2, "PBE0-D3(BJ)": 35.1, "r²SCAN-D4": 25.9, "LC-ωPBE-D3(BJ)": 37.5, "CCSD(T)": 25.8, "ωB97M-V in C-PCM": 28.3}, "energy_without_thermal_terms_by_ωB97M-V_kJ_per_mol": -24.5, "centre": "Si2", "centre's_charge": 1.81, "centre's_neighbours": [{"atoms": "Si2–N5", "group": "NH₃, which leaves", "length_ang": 2.664, "bond_order": 0.14, "charge": -0.86, "hydrogen_bonds_accepted": 0}, {"atoms": "Si2–N1", "group": "NH₂", "length_ang": 1.723, "bond_order": 0.79, "charge": -1.06, "hydrogen_bonds_accepted": 0, "angle_from_the_leaving_atom": 81}, {"atoms": "Si2–N3", "group": "NH₂", "length_ang": 1.715, "bond_order": 0.81, "charge": -1.09, "hydrogen_bonds_accepted": 0, "angle_from_the_leaving_atom": 83}, {"atoms": "Si2–N4", "group": "NH₂", "length_ang": 1.722, "bond_order": 0.79, "charge": -1.06, "hydrogen_bonds_accepted": 0, "angle_from_the_leaving_atom": 80}, {"atoms": "Si2–F6", "group": "F", "length_ang": 1.669, "bond_order": 0.54, "charge": -0.64, "hydrogen_bonds_accepted": 0, "angle_from_the_leaving_atom": 176}]}, {"point": "the products' complex", "molecules": "SiH₆N₃F₂⁻ + NH₃", "free_energy_at_25_C_kJ_per_mol": {"ωB97M-V": -42.6, "PBE0-D3(BJ)": -28.2, "r²SCAN-D4": -42.4, "LC-ωPBE-D3(BJ)": -27.0, "CCSD(T)": -47.8, "ωB97M-V in C-PCM": -42.0}, "energy_without_thermal_terms_by_ωB97M-V_kJ_per_mol": -89.9, "centre": "Si2", "centre's_charge": 1.82, "centre's_neighbours": [{"atoms": "Si2–N5", "group": "NH₃, which leaves", "length_ang": 3.968, "bond_order": 0, "charge": -0.92, "hydrogen_bonds_accepted": 0}, {"atoms": "Si2–N1", "group": "NH₂", "length_ang": 1.751, "bond_order": 0.74, "charge": -1.06, "hydrogen_bonds_accepted": 0}, {"atoms": "Si2–N3", "group": "NH₂", "length_ang": 1.751, "bond_order": 0.75, "charge": -1.06, "hydrogen_bonds_accepted": 0}, {"atoms": "Si2–N4", "group": "NH₂", "length_ang": 1.757, "bond_order": 0.72, "charge": -1.05, "hydrogen_bonds_accepted": 1}, {"atoms": "Si2–F6", "group": "F", "length_ang": 1.759, "bond_order": 0.44, "charge": -0.69, "hydrogen_bonds_accepted": 0}, {"atoms": "Si2–F7", "group": "F", "length_ang": 1.759, "bond_order": 0.44, "charge": -0.69, "hydrogen_bonds_accepted": 0}]}], "barrier": {"at_25_C_kJ_per_mol": {"ωB97M-V": 67.2, "PBE0-D3(BJ)": 72.7, "r²SCAN-D4": 66.6, "LC-ωPBE-D3(BJ)": 70.3, "CCSD(T)": 72.9, "ωB97M-V in C-PCM": 72.8}, "range_over_the_methods_kJ_per_mol": 6.3, "that_range_as_percent_of_ωB97M-V's_barrier": 9, "by_ωB97M-V_it_runs": "from the separate reactants to saddle 1", "its_parts_by_ωB97M-V_kJ_per_mol": {"energy_in_a_vacuum": 10.2, "the_continuum": 10.3, "zero_point_energy": 12.1, "thermal_enthalpy": 1.7, "minus_T_times_entropy": 33.0}, "the_same_rise_by_the_structures'_B3LYP-D4_kJ_per_mol": 69.3}, "rates": [{"celsius": 25, "barrier_by_ωB97M-V_kJ_per_mol": 67.2, "log10_of_the_rate_per_second_with_1_mol_per_L_of_etchant": {"ωB97M-V": 1.0, "PBE0-D3(BJ)": 0.1, "r²SCAN-D4": 1.1, "LC-ωPBE-D3(BJ)": 0.5, "CCSD(T)": 0.0, "ωB97M-V in C-PCM": 0.0}, "log10_of_the_dilute_rate_constant_from_the_separate_reactants_by_ωB97M-V_L_per_mol_s": 1.0}, {"celsius": 80, "barrier_by_ωB97M-V_kJ_per_mol": 73.9, "log10_of_the_rate_per_second_with_1_mol_per_L_of_etchant": {"ωB97M-V": 1.9, "PBE0-D3(BJ)": 1.1, "r²SCAN-D4": 2.0, "LC-ωPBE-D3(BJ)": 1.5, "CCSD(T)": 1.1, "ωB97M-V in C-PCM": 1.1}}], "another_path": {"mechanism": "associative: the centre takes a new group, and the bond breaks afterwards", "points": ["the reactants' complex", {"point": "saddle 3", "what": "Between the two ends of its descents, Si2–F6 forms.", "unstable_mode_per_cm": "175i", "that_mode_mostly_changes": ["Si2–F6"], "free_energy_at_25_C_kJ_per_mol": {"ωB97M-V": 68.4, "PBE0-D3(BJ)": 73.8, "r²SCAN-D4": 67.7, "LC-ωPBE-D3(BJ)": 71.6, "CCSD(T)": 74.1, "ωB97M-V in C-PCM": 74.0}, "energy_without_thermal_terms_by_ωB97M-V_kJ_per_mol": 20.3, "centre": "Si2", "centre's_charge": 1.76, "centre's_neighbours": [{"atoms": "Si2–N5", "group": "NH₃, which leaves", "length_ang": 1.835, "bond_order": 0.54, "charge": -0.84, "hydrogen_bonds_accepted": 0}, {"atoms": "Si2–N1", "group": "NH₂", "length_ang": 1.706, "bond_order": 0.83, "charge": -1.05, "hydrogen_bonds_accepted": 0, "angle_from_the_leaving_atom": 111}, {"atoms": "Si2–N3", "group": "NH₂", "length_ang": 1.736, "bond_order": 0.78, "charge": -1.07, "hydrogen_bonds_accepted": 0, "angle_from_the_leaving_atom": 105}, {"atoms": "Si2–N4", "group": "NH₂", "length_ang": 1.712, "bond_order": 0.83, "charge": -1.05, "hydrogen_bonds_accepted": 0, "angle_from_the_leaving_atom": 108}, {"atoms": "Si2–F6", "group": "F", "length_ang": 2.418, "bond_order": 0.15, "charge": -0.85, "hydrogen_bonds_accepted": 0, "angle_from_the_leaving_atom": 73}]}, "intermediate 2", "saddle 2", "the products' complex"], "barrier_at_25_C_kJ_per_mol": {"ωB97M-V": 68.4, "PBE0-D3(BJ)": 73.8, "r²SCAN-D4": 67.7, "LC-ωPBE-D3(BJ)": 71.6, "CCSD(T)": 74.1, "ωB97M-V in C-PCM": 74.0}}, "net_reaction": {"about": "That bond's reaction with the neutral reagent, between separate molecules in the continuum with no explicit water, each at 1 mol/L but for water, which is pure. Against eight measured equilibria, ωB97M-V's net reactions are 28 kJ/mol (109%) too favourable for the four in which HF replaces a borate's OH, and 6 (47%) off on average for the rest. Against the NBS tables (Wagman et al., J. Phys. Chem. Ref. Data 11, Suppl. 2, 1982), ωB97M-V in SMD hydrates a lone HF 14 kJ/mol (43%) too weakly, and a water 4 kJ/mol (16%) too strongly, which by itself makes the side with HF too high.", "smiles": "F + N[Si](N)(N)N >> N + N[Si](N)(N)F", "free_energy_at_25_C_kJ_per_mol": {"ωB97M-V": -97.4, "PBE0-D3(BJ)": -93.3, "r²SCAN-D4": -100.8, "LC-ωPBE-D3(BJ)": -94.6, "CCSD(T)": -95.3, "ωB97M-V in C-PCM": -98.0}, "energy_without_thermal_terms_by_ωB97M-V_kJ_per_mol": -91.0}, "starts_in_the_search": 13297, "series": ["Si–NH₂, with NH₂ or OH on the centre, in which what changes is the number of OH groups on the centre", "Si–NH₂, with NH₂ or F on the centre, in which what changes is the number of F groups on the centre", "Si–NH₂, with NH₂ or NHSiH₃ on the centre, in which what changes is the number of NHSiH₃ groups on the centre", "Si(NH₂)₃ bound to N, in which what changes is the group that leaves", "Si(NH₂)₃–NH₂ with each etchant"], "structures_ang": {"the separate cluster": ["N -1.198 -1.166 0.421", "Si 0.000 -0.001 -0.001", "N 0.064 1.573 0.702", "N -0.334 0.322 -1.661", "N 1.466 -0.730 0.536", "H -1.166 -1.616 1.333", "H -2.162 -1.032 0.125", "H -0.646 2.262 0.464", "H 0.356 1.682 1.670", "H -0.529 -0.448 -2.296", "H 0.169 1.063 -2.143", "H 2.333 -0.197 0.517", "H 1.647 -1.711 0.332"], "the reactants' complex": ["N -0.284 1.330 -0.243", "Si 0.403 0.021 0.631", "N 2.049 0.498 0.860", "N -0.076 -0.391 2.240", "N -0.050 -1.352 -0.295", "F -2.481 0.634 -2.230", "F -0.973 -0.814 -3.155", "H -0.115 2.295 0.027", "H -1.142 1.223 -0.785", "H 2.660 -0.063 1.450", "H 2.570 0.883 0.075", "H -0.996 -0.795 2.397", "H 0.182 0.216 3.015", "H 0.161 -2.296 0.018", "H -0.179 -1.298 -1.305", "H -1.729 -0.091 -2.698"], "saddle 1": ["N -0.649 -0.528 -1.151", "Si 0.195 0.335 0.230", "N 0.355 1.985 -0.198", "N 1.395 -0.664 0.913", "N -0.990 0.406 1.497", "F -1.356 -2.905 -0.573", "F 1.797 0.197 -1.577", "H -1.485 -0.027 -1.466", "H 0.025 -0.548 -1.927", "H 1.088 2.232 -0.856", "H 0.235 2.688 0.527", "H 2.153 -1.038 0.354", "H 1.266 -1.125 1.809", "H -1.805 1.003 1.368", "H -1.275 -0.458 1.953", "H -0.948 -1.553 -0.901"], "intermediate 1": ["N 0.913 -0.818 0.533", "Si -0.365 0.591 -0.038", "N -1.675 -0.452 0.466", "N 0.320 0.517 -1.646", "N 0.333 1.662 1.153", "F -1.487 1.829 -0.519", "F 0.628 -3.112 -0.738", "H 1.884 -0.526 0.392", "H 0.820 -1.017 1.532", "H -2.609 -0.235 0.127", "H -1.545 -1.459 0.507", "H 0.793 -0.325 -1.966", "H -0.215 0.925 -2.409", "H 1.269 1.507 1.519", "H 0.146 2.657 1.072", "H 0.790 -1.743 0.016"], "intermediate 2": ["N 1.367 0.355 -1.101", "Si 0.522 0.157 0.414", "N 0.711 -1.321 1.330", "N -0.589 1.387 0.972", "N -0.982 -0.683 -0.576", "F 1.836 0.897 1.281", "F -2.085 0.851 -2.418", "H 1.117 -0.184 -1.926", "H -1.743 -0.944 0.057", "H -0.050 -1.990 1.416", "H 1.251 -1.289 2.191", "H -0.193 2.242 1.354", "H -1.431 1.600 0.444", "H -0.692 -1.549 -1.038", "H -1.408 -0.055 -1.324", "H 2.368 0.528 -1.078"], "saddle 2": ["N -0.994 1.079 1.379", "Si -0.983 -0.215 0.242", "N -0.037 -1.594 0.625", "N -1.187 0.099 -1.439", "N 1.398 0.840 -0.321", "F -2.524 -0.769 0.569", "F 2.523 -1.729 -0.674", "H -0.262 1.782 1.345", "H -1.894 1.510 1.586", "H -0.008 -1.880 1.603", "H 0.896 -1.689 0.195", "H -0.383 0.329 -2.014", "H -1.827 -0.510 -1.948", "H 1.507 1.501 -1.093", "H 1.847 1.266 0.492", "H 1.929 -0.020 -0.547"], "the products' complex": ["N 1.056 -1.357 -0.115", "Si 0.894 0.359 0.191", "N 2.350 1.305 0.414", "N -0.707 1.078 0.263", "N -2.611 -1.418 -0.360", "F 0.835 0.040 1.919", "F 0.956 0.667 -1.540", "H -2.103 -2.067 -0.964", "H 0.747 -2.004 0.606", "H 2.613 1.972 -0.307", "H 2.553 1.676 1.338", "H -0.972 1.727 -0.475", "H -1.040 1.414 1.163", "H -1.981 -0.621 -0.185", "H -3.394 -1.063 -0.913", "H 0.802 -1.706 -1.036"], "saddle 3": ["N -1.117 -0.531 -1.304", "Si -0.343 -0.235 0.187", "N 0.544 -1.706 0.441", "N -1.109 -0.016 1.702", "N 0.944 1.060 0.007", "F -1.512 1.851 -0.174", "F 2.439 0.710 -2.024", "H -0.860 -1.327 -1.881", "H -1.543 0.229 -1.823", "H 1.089 -2.091 -0.328", "H 1.063 -1.817 1.310", "H -1.792 0.732 1.781", "H -1.376 -0.840 2.235", "H 1.584 0.909 -0.870", "H 1.550 1.121 0.830", "H 0.438 1.950 -0.089"]}, "run_times": ["search by a learned potential (OrbMol-v2) plus a model of solvation, 3 runs (11 to 16 atoms): 122 to 849 s each on 16 vCPUs (AMD EPYC).", "convergence of saddles, with the descents to their ends, by B3LYP-D4 in C-PCM water, in PySCF, 4 runs (16 atoms): 186 to 338 s each on 4 vCPUs (Intel Xeon).", "relaxation of the lowest candidates by B3LYP-D4 in C-PCM water, in PySCF, 11 runs (2 to 16 atoms): 12 to 242 s each on 4 vCPUs (AMD EPYC, Intel Xeon).", "vibrations by B3LYP-D4 in C-PCM water, in PySCF, 7 runs (16 atoms): 128 to 181 s each on 16 vCPUs (AMD EPYC, Intel Xeon).", "vibrations by B3LYP-D4 in C-PCM water, in PySCF, 5 runs (2 to 13 atoms): 6 to 189 s each on 4 vCPUs (AMD EPYC).", "search by a learned potential (OrbMol-v2) plus a model of solvation, 3 runs (2 to 4 atoms): 11 to 16 s each on 4 vCPUs (AMD EPYC).", "def2-TZVPD single points in PySCF, in four functionals in SMD water, and in ωB97M-V also in C-PCM and a vacuum, 12 runs (2 to 16 atoms): 11 to 274 s each on 4 vCPUs (AMD EPYC, Intel Xeon)."]}